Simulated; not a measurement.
{"formula": "V4O3F9", "space_group": "P1", "property": "relaxed structure and formation energy", "method": {"name": "r²SCAN+U (U = 1 eV on V)", "program": "dft", "known_error": "On oxides and halides with a U in our tests, it missed measured formation enthalpies by 0.03 eV per atom and volumes by 1% on average. Its competing phases and elements may have used any of our builds. Put on one zero, their energies agreed within 0.13 meV per atom in nine of ten, but about one magnetic run in fifty ended in another state."}, "notes": ["The hull is built from a list of measured and predicted phases of these elements, in the same method. Most of those were relaxed by a learned potential and then loosely by DFT, which in a few left the potential's cell as it was.", "The energies of the metals with a U, and of O₂, F₂ and Cl₂, each have a shift that is fitted to measured formation enthalpies.", "In our tests on fluorides of Cr and Co, the method favoured the metal's higher valence by about 0.2 eV per metal atom, which bears on the energy above the hull.", "A label such as V1 counts that element's sites, in the structure's order.", "The formation energy is relative to V's fitted energy, O₂'s fitted energy and F₂'s fitted energy.", "In our tests on five chlorides and bromides, the gap in r²SCAN with a U was up to 1.5 eV too narrow. We have tested no fluoride, whose gap may be several eV too narrow.", "r²SCAN+U can choose the wrong magnetic order, or give one to a crystal that really has none."], "caution": "Some of these results are doubtful; see the notes after them.", "values": {"formation_energy_eV_per_atom": -2.957, "energy_above_hull_meV_per_atom": 3, "band_gap_eV": 0.92, "gap_is_direct": false, "least_direct_gap_eV": 0.97, "density_g_per_cm3": 3.5, "volume_Å3_per_atom": 12.53, "magnetic_order": "ferrimagnetic", "kind_of_order_is_decided_in_this_method": false, "net_moment_μB_per_formula_unit": 0.0, "dimensions_of_bonding": 3, "is_polar": true, "nearest_neighbours_Å": {"V–O": 1.63, "V–F": 1.9}, "neighbours": {"V1, V2, V3 and V4": "1 O at 1.63 to 1.67 Å and 5 F at 1.91 to 2.04 Å [VOF₅ octahedron, uneven bonds, angles 81 to 99°]", "V5 and V6": "2 O (1 at 1.64 and 1 at 1.92 Å) and 4 F at 1.92 to 2.01 Å [VO₂F₄ octahedron, uneven bonds, angles 82 to 100°]", "V7": "4 F at 1.91 Å and 2 O at 1.95 and 1.96 Å [VF₄O₂ octahedron]", "V8": "2 O at 1.88 and 1.91 Å and 4 F (1 at 1.90, 2 at 1.92 and 1 at 2.00 Å) [VO₂F₄ octahedron]", "O1, O2, O3, O4, O5 and O6": "2 V (1 at 1.63 to 1.67 and 1 at 1.88 to 1.96 Å) (152 to 161° apart)", "F1, F2, F3, F4, F5, F6, F7, F8, F9, F10, F11, F12, F13, F14, F15, F16, F17 and F18": "2 V at 1.90 to 2.04 Å (140 to 157° apart)"}, "shortest_distances_of_other_pairs_Å": {"V–V": 3.46}, "lowest_mixture_of_other_formulas": [{"formula": "VOF2", "space_group": "Cc", "share_of_atoms": 0.5, "formation_energy_eV_per_atom": -2.88, "structure_is_from": "our own calculations"}, {"formula": "V2OF5", "space_group": "C2", "share_of_atoms": 0.5, "formation_energy_eV_per_atom": -3.04, "structure_is_from": "the Materials Project"}], "energy_above_that_mixture_meV_per_atom": 3}, "structure": {"cell": {"a": 5.121, "b": 5.287, "c": 17.101, "alpha": 88.97, "beta": 81.78, "gamma": 61.18}, "sites": [["V", "1a", 0, 0, 0], ["V", "1a", 0.0047, 0.5281, 0.4982], ["V", "1a", 0.2401, 0.3974, 0.1293], ["V", "1a", 0.2696, 0.8754, 0.6306], ["V", "1a", 0.5294, 0.2969, 0.7506], ["V", "1a", 0.5506, 0.7617, 0.2524], ["V", "1a", 0.767, 0.6456, 0.8753], ["V", "1a", 0.7753, 0.1082, 0.3774], ["O", "1a", 0.3066, 0.6059, 0.6865], ["O", "1a", 0.6739, 0.4643, 0.7935], ["O", "1a", 0.6839, 0.9458, 0.2932], ["O", "1a", 0.8268, 0.8015, 0.4419], ["O", "1a", 0.8648, 0.8229, 0.958], ["O", "1a", 0.8814, 0.5754, 0.1679], ["F", "1a", 0.1876, 0.4205, 0.8361], ["F", "1a", 0.1942, 0.9085, 0.336], ["F", "1a", 0.1991, 0.2171, 0.0393], ["F", "1a", 0.2164, 0.7132, 0.5378], ["F", "1a", 0.2327, 0.2031, 0.5635], ["F", "1a", 0.2497, 0.697, 0.0637], ["F", "1a", 0.3155, 0.0488, 0.1841], ["F", "1a", 0.3328, 0.087, 0.7094], ["F", "1a", 0.348, 0.8718, 0.915], ["F", "1a", 0.3509, 0.3212, 0.4163], ["F", "1a", 0.3745, 0.5309, 0.2118], ["F", "1a", 0.6917, 0.1757, 0.0896], ["F", "1a", 0.701, 0.6924, 0.5906], ["F", "1a", 0.7409, 0.4299, 0.3167], ["F", "1a", 0.7414, 0.9393, 0.8055], ["F", "1a", 0.7911, 0.3506, 0.9446], ["F", "1a", 0.8374, 0.1147, 0.6593], ["F", "1a", 0.8436, 0.2922, 0.4679]], "relaxed_in": "r²SCAN+U (U = 1 eV on V)", "before_relaxation": {"source": "a calculated one from the Materials Project", "space_group": "P1", "cell": {"a": 5.091, "b": 5.277, "c": 16.966, "alpha": 88.98, "beta": 81.87, "gamma": 61.36}, "sites": [["V", "1a", 0, 0, 0], ["V", "1a", 0.0066, 0.5264, 0.4981], ["V", "1a", 0.2428, 0.3954, 0.1292], ["V", "1a", 0.2701, 0.8766, 0.63], ["V", "1a", 0.5273, 0.2992, 0.7498], ["V", "1a", 0.5525, 0.7582, 0.2515], ["V", "1a", 0.7667, 0.6455, 0.8748], ["V", "1a", 0.7756, 0.1031, 0.3765], ["O", "1a", 0.3074, 0.6009, 0.6867], ["O", "1a", 0.6783, 0.4688, 0.7933], ["O", "1a", 0.6893, 0.9486, 0.2939], ["O", "1a", 0.821, 0.8068, 0.4406], ["O", "1a", 0.8584, 0.8208, 0.9579], ["O", "1a", 0.876, 0.5776, 0.1685], ["F", "1a", 0.1908, 0.4218, 0.838], ["F", "1a", 0.1963, 0.9138, 0.338], ["F", "1a", 0.2006, 0.2175, 0.0377], ["F", "1a", 0.221, 0.7146, 0.5358], ["F", "1a", 0.239, 0.2034, 0.5629], ["F", "1a", 0.254, 0.6968, 0.0635], ["F", "1a", 0.3086, 0.048, 0.1849], ["F", "1a", 0.3308, 0.0849, 0.7114], ["F", "1a", 0.3448, 0.8692, 0.9131], ["F", "1a", 0.349, 0.3252, 0.4142], ["F", "1a", 0.3698, 0.53, 0.2147], ["F", "1a", 0.6937, 0.1739, 0.0914], ["F", "1a", 0.7055, 0.6922, 0.5915], ["F", "1a", 0.7437, 0.4319, 0.3183], ["F", "1a", 0.7464, 0.9415, 0.8063], ["F", "1a", 0.7876, 0.3495, 0.9439], ["F", "1a", 0.8355, 0.1147, 0.658], ["F", "1a", 0.8402, 0.2917, 0.4676]]}}, "notes_on_the_results": {"notes": ["DFT reaches this structure both by itself and after a learned potential has taken the relaxation's first steps. No distortion of lower symmetry was looked for, except any that an order of spins or orbitals brings, so the crystal may be unstable against one.", "Through its 1 to 2 O and 4 to 5 F, each V shares corners with 6 V (V–O/F–V 140 to 161°).", "Another structure of this formula, one from the Materials Project in space group C2, lies 3 meV per atom above the crystal, which counts as a tie, and has nearly the same volume.", "The magnetic order is undecided, since the lowest states are too close to rank with confidence.", "Occupations of the d shells' natural orbitals, out of 1 for each spin, with U = 1 eV on V: V1, majority 0.98, 0.35, 0.34, 0.30, 0.19 and minority 0.28, 0.19 × 2, 0.18, 0.08; V2, majority 0.98, 0.41, 0.32, 0.24, 0.20 and minority 0.28, 0.19, 0.18, 0.17, 0.08; V3, majority 0.98, 0.36, 0.32, 0.27, 0.20 and minority 0.28, 0.19 × 2, 0.18, 0.08; V4, majority 0.98, 0.36, 0.32, 0.26, 0.20 and minority 0.28, 0.19 × 2, 0.18, 0.08. Other sites are left out.", "The electrons with a U may settle in several states, and this is the lowest that a search found in this cell.", "The band gap is indirect, from a point near k = (0.2, 0.51, −0.09) to the zone-boundary point k = (0, 0, 0.5). Both edges of the gap belong to the spin of the negative moments. The least direct gap within one spin lies at the zone-boundary point k = (0.5, 0.5, 0). Here k is in the reciprocal axes of the conventional cell."]}, "run_times": {"relaxation_and_ground_state": ["The learned potential PET-OMat, first guess at the structure, which DFT may not use (32 atoms): 12 s on 4 vCPUs (Intel Xeon).", "r²SCAN+U single point, 70 runs: from 11 s (32 atoms, 16 k-points, spin-polarised, light settings) to 7.7 min (64 atoms, 36 k-points, spin-polarised, light settings) on 16 vCPUs, summing to 1.8 h.", "r²SCAN+U search for the lowest filling of the orbitals, 3 runs (32 atoms, 9 k-points, spin-polarised, light settings): 64 s to 9.0 min each on 4 vCPUs (AMD EPYC), summing to 14 min.", "r²SCAN+U relaxation, 9 runs (spin-polarised): from 48 s (32 atoms, 30 k-points, 7 steps) to 4.7 min (64 atoms, 12 k-points, 8 steps) on 16 vCPUs, summing to 20 min.", "r²SCAN+U single point with band energies, 2 runs (32 atoms, 112 k-points, spin-polarised): 2.0 min (bands at 166 k-points) and 4.0 min (bands at 58 k-points) on 16 vCPUs.", "Together these used 36 vCPU-hours."]}}